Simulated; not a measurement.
{"formula": "C8H12NO5PS2", "space_group": "P2_1/m", "property": "relaxed structure and formation energy", "method": {"name": "r²SCAN+rVV10", "program": "dft", "known_error": "On molecular and organic crystals with hydrogen in our tests, none with a Hubbard U, it put 14 formation energies 0.1 eV per atom below their measured enthalpies, and made volumes 5% too small, on average. Its competing phases and elements may have used any of our builds. Put on one zero, their energies agreed within 0.13 meV per atom in nine of ten, but about one magnetic run in fifty ended in another state."}, "notes": ["The hull is built from a list of measured and predicted phases of these elements, in the same method. Most of those were relaxed by a learned potential and then loosely by DFT, which in a few left the potential's cell as it was.", "The formation energy leaves out zero-point energy, which matters with so much hydrogen, and in our tests those of compounds rich in N–H bonds lay 0.06 to 0.19 eV per atom below their measured enthalpies.", "The cohesive energy is relative to free atoms, and not to free molecules.", "An organic compound can lie far above the hull and still keep, since its bonds change only over high barriers.", "The groups are judged by their atoms' distances, and leave out bonds to metals.", "A label such as C1 counts that element's sites, in the structure's order.", "Our list of phases has no other structure of this formula, so none was compared.", "In a crystal of molecules, the gap in r²SCAN+rVV10 was typically 35 to 45% narrower than by G₀W₀ in our tests."], "values": {"formation_energy_eV_per_atom": -0.441, "energy_above_hull_meV_per_atom": 250, "cohesive_energy_eV_per_atom": 4.53, "band_gap_eV": 4.38, "gap_is_direct": false, "least_direct_gap_eV": 4.43, "density_g_per_cm3": 1.65, "volume_Å3_per_atom": 10.34, "magnetic_order": "none", "covalent_groups_of_non_metals_per_formula_unit": {"C8H12NO5PS2": 1}, "dimensions_of_bonding": 0, "is_polar": false, "nearest_neighbours_Å": {"H–N": 1.02, "C–H": 1.08, "C–C": 1.39, "C–O": 1.4, "O–S": 1.44, "P–O": 1.57, "P–S": 1.92}, "neighbours": {"C1": "2 C at 1.39 Å and 1 O at 1.40 Å", "C2": "2 C at 1.39 Å (121° apart) and 1 S at 1.76 Å", "C3 and C4": "1 H at 1.08 Å and 2 C at 1.39 Å (C–C–C 119°)", "C5": "3 H at 1.09 Å and 1 O at 1.44 Å", "H1, H2, H3, H5 and H6": "1 C at 1.08 to 1.09 Å", "H4": "1 N at 1.02 Å, facing 1 O at 2.13 Å (N–H···O 153°)", "P": "3 O (2 at 1.57 and 1 at 1.61 Å) and 1 S at 1.92 Å", "O1 and O3": "1 C at 1.40 to 1.44 Å and 1 P at 1.57 to 1.61 Å (C–O–P 120 to 121°)", "O2": "1 S at 1.44 Å", "N": "2 H at 1.02 Å (114° apart) and 1 S at 1.63 Å", "S1": "2 O at 1.44 Å (120° apart), 1 N at 1.63 Å and 1 C at 1.76 Å", "S2": "1 P at 1.92 Å"}, "lowest_mixture_of_other_formulas": [{"formula": "NH4H2PO4", "space_group": "Fdd2", "share_of_atoms": 0.414, "formation_energy_eV_per_atom": -1.296, "structure_is_from": "the Materials Project"}, {"formula": "C", "share_of_atoms": 0.241}, {"formula": "CH4", "space_group": "I-43m", "share_of_atoms": 0.172, "formation_energy_eV_per_atom": -0.258, "structure_is_from": "the Materials Project"}, {"formula": "H2O", "space_group": "R-3", "share_of_atoms": 0.103, "formation_energy_eV_per_atom": -1.067, "structure_is_from": "the Materials Project"}, {"formula": "S", "share_of_atoms": 0.069}], "energy_above_that_mixture_meV_per_atom": 250}, "structure": {"cell": {"a": 6.434, "b": 8.425, "c": 11.624, "beta": 107.83}, "sites": [["C", "2e", 0.0933, 0.25, 0.2908], ["C", "2e", 0.2329, 0.25, 0.0905], ["C", "4f", 0.1241, 0.1059, 0.2405], ["C", "4f", 0.195, 0.106, 0.1392], ["C", "4f", 0.3321, 0.0494, 0.6517], ["H", "4f", 0.0941, -0.0041, 0.2808], ["H", "4f", 0.1718, 0.1047, 0.6323], ["H", "4f", 0.2221, -0.0049, 0.0987], ["H", "4f", 0.3297, 0.6487, 0.9235], ["H", "4f", 0.4501, 0.1128, 0.7241], ["H", "4f", 0.384, 0.0464, 0.571], ["P", "2e", 0.7807, 0.25, 0.39], ["O", "2e", 0.0343, 0.25, 0.3968], ["O", "4f", 0.2919, 0.102, 0.9071], ["O", "4f", 0.3259, 0.6095, 0.697], ["N", "2e", 0.6139, 0.25, 0.0292], ["S", "2e", 0.3489, 0.25, 0.9713], ["S", "2e", 0.7529, 0.25, 0.5496]], "relaxed_in": "r²SCAN+rVV10", "before_relaxation": {"source": "a measured one from the Crystallography Open Database", "space_group": "P2_1/m", "cell": {"a": 6.663, "b": 8.551, "c": 11.872, "beta": 105.07}, "sites": [["C", "2e", 0.0859, 0.25, 0.2865], ["C", "2e", 0.2367, 0.25, 0.0937], ["C", "4f", 0.1203, 0.1098, 0.2397], ["C", "4f", 0.1974, 0.11, 0.1413], ["C", "4f", 0.3293, 0.043, 0.6457], ["H", "4f", 0.0929, 0.0163, 0.2727], ["H", "4f", 0.1916, 0.0817, 0.6119], ["H", "4f", 0.2222, 0.016, 0.1078], ["H", "4f", 0.3542, 0.6679, 0.9289], ["H", "4f", 0.3981, 0.1095, 0.7092], ["H", "4f", 0.4061, 0.0423, 0.5875], ["P", "2e", 0.7853, 0.25, 0.3933], ["O", "2e", 0.0232, 0.25, 0.3914], ["O", "4f", 0.3035, 0.1053, 0.9156], ["O", "4f", 0.3172, 0.6128, 0.6878], ["N", "2e", 0.6034, 0.25, 0.03], ["S", "2e", 0.3549, 0.25, 0.9767], ["S", "2e", 0.7668, 0.25, 0.5513]]}}, "measured": ["Measured at 295 K: a = 6.663 Å, b = 8.551 Å, c = 11.872 Å and β = 105.07° (Zhao and Baughman, Acta Crystallographica E, 2013; COD 2238239). The relaxed volume is 8.2% smaller. In the measured cell, the relaxed fractional coordinates put every atom but H within 0.12 Å of its measured place, and every H within 0.37 Å. A measured place of H is often rough, above all where it was found with X-rays, which hardly see H and put it too near the atom that it is bonded to."], "notes_on_the_results": {"notes": ["DFT reaches this structure both by itself and after a learned potential has taken the relaxation's first steps. No distortion of lower symmetry was looked for, except any that an order of spins or orbitals brings, so the crystal may be unstable against one.", "Its volume ends 8% smaller than in the measured structure from which it began. The calculation leaves out thermal and zero-point expansion.", "The strongest bonds, judged by their lengths, form separate C₈H₁₂PO₅NS₂ groups, and the shortest contact between those is H–O at 2.13 Å. Between atoms other than H it is O–N at 3.07 Å.", "The formation energy is relative to graphite, H₂ molecules, black P (measured enthalpies usually start from red P or else from white P, which lies higher), O₂ molecules, N₂ molecules and orthorhombic S₈.", "No moments survive from a start with parallel spins.", "The band gap is indirect, from Γ to the zone-boundary point k = (0.5, 0, 0). The least direct gap lies at Γ. Here k is in the reciprocal axes of the conventional cell."]}, "run_times": {"relaxation_and_ground_state": ["The learned potential PET-MAD, first guess at the structure, which DFT may not use (58 atoms): 36 s on 4 vCPUs (AMD EPYC).", "r²SCAN+rVV10 single point, 2 runs (58 atoms, 16 k-points, spin-polarised): 17 to 18 s each on 16 vCPUs (AMD EPYC).", "r²SCAN+rVV10 relaxation, 5 runs (58 atoms): from 7 s (12 k-points, 2 steps) to 50 s (16 k-points, 15 steps) on 16 vCPUs (AMD EPYC), summing to 1.9 min.", "r²SCAN+rVV10 single point with band energies, 3 runs (58 atoms, 16 k-points): from 11 s (bands at 11 k-points) to 26 s (bands at 69 k-points) on 16 vCPUs (AMD EPYC), summing to 50 s.", "Together these used 55 vCPU-minutes."]}}